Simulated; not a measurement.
{"formula": "HfMnZn4", "space_group": "F-43m", "property": "Bader charges", "method": {"name": "r²SCAN, with Bader's analysis of the density", "program": "our DFT code", "known_error": "In our tests on over 100 crystals, our DFT code's and VASP's mean charges of an element differed by 0.01 e in the median, and by about 0.3 e at most, in perchlorates, where our DFT code's match a calculation with all the electrons."}, "notes": ["A Bader charge is not an oxidation state: in a salt it's usually smaller, and in an alloy it also counts how the atoms share the space.", "Our own script averages the atoms' charges, and gives any maximum of the density on a bond between two like atoms of a non-metal or metalloid to those atoms.", "Electrons between the atoms, as in an electride, count as an atom's unless the density has a maximum there.", "The values leave out spin–orbit coupling.", "The remaining notes are on the crystal's structure and ground state.", "r²SCAN can give a metal moments that are too large, or that the real one lacks, and can choose the wrong order."], "caution": "The crystal's structure or ground state is in some doubt; see the notes after the results.", "values": {"mean_charges_e": {"Hf": 1.32, "Mn": 0.23, "Zn": -0.39}, "mean_basin_volumes_Å3": {"Hf": 15.7, "Mn": 15.1, "Zn": 14.7}}, "structure": {"cell": {"a": 7.102}, "sites": [["Hf", "4a", 0, 0, 0], ["Mn", "4c", 0.25, 0.25, 0.25], ["Zn", "16e", 0.6248, 0.6248, 0.6248]], "relaxed_in": "r²SCAN", "starting_structure": "a calculated one from the Alexandria database"}, "ground_state": {"method": "r²SCAN", "program": "our DFT code", "energy_above_hull_meV_per_atom": 53, "magnetic_order": "antiferromagnetic"}, "notes_on_the_results": {"notes": ["The remaining notes are on the crystal's structure and ground state.", "A non-collinear magnetic order, of which none was calculated, is likely to be lower.", "In its magnetic order, a distortion shifts atoms by up to 0.02 Å, which is averaged out in the structure that is given."]}, "run_times": {"this_property": ["Our DFT code, r²SCAN single point with Bader charges (12 atoms, 512 k-points, spin-polarised): 30 s on 16 vCPUs (AMD EPYC)."]}}